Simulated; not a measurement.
{"formula": "Tl2CdI2Cl2", "space_group": "I4/mmm", "property": "band gap", "method": {"name": "HSE06, without phonons or spin–orbit coupling, but for the values that name the coupling", "program": "dft", "known_error": "In our tests on ten halides of Tl or Pb, HSE06 without spin–orbit coupling missed the measured gap by 0.3 eV on average, either way."}, "notes": ["HSE06's band edges were sought on its k-mesh, at points where the ground state's bands lie at or near their edges, and where its own levels pointed to a narrower gap. So a place that symmetry doesn't fix is usually taken from those bands, and is only rough.", "The change that spin–orbit coupling makes to the gap is from HSE06 made self-consistent with it.", "In our tests on five halides of Tl or Pb, HSE06's gap with the coupling was 0.4 to 1.0 eV narrower than the measured one.", "Coordinates of k are in the reciprocal axes of the conventional cell."], "structure": {"cell": {"a": 5.161, "c": 17.365}, "sites": [["Tl", "4e", 0, 0, 0.3692], ["Cd", "2a", 0, 0, 0], ["I", "4e", 0, 0, 0.17], ["Cl", "4c", 0, 0.5, 0]], "relaxed_in": "r²SCAN+rVV10", "starting_structure": "a calculated one from the Alexandria database"}, "values": {"band_gap_eV": 2.94, "gap_type": "indirect", "valence_top_at": "near k = (0.44, 0, 0)", "conduction_bottom_at": "Γ", "least_direct_gap_eV": 3.41, "least_direct_gap_at": "Γ", "band_gap_with_spin_orbit_eV": 2.75, "least_direct_gap_with_spin_orbit_eV": 3.03}, "ground_state": {"method": "r²SCAN+rVV10", "program": "dft", "energy_above_hull_meV_per_atom": 15, "band_gap_eV": 2.47, "band_gap_with_spin_orbit_eV": 2.27, "magnetic_order": "none"}, "run_times": {"this_property": ["HSE06 single point with band energies, 2 runs (7 atoms): 11 s (25 k-points, bands at 2 k-points) and 27 s (75 k-points, bands at 8 k-points) on 16 vCPUs (Intel Xeon).", "HSE06+SOC single point with band energies (7 atoms, 25 k-points, bands at 2 k-points): 97 s on 16 vCPUs (Intel Xeon).", "Together these used 36 vCPU-minutes."]}}